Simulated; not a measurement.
{"formula": "CaMgSiO4", "space_group": "Pnma", "property": "the elastic constants, and the bulk, shear and Young's moduli", "method": {"name": "small strains, starting from the crystal as relaxed in r²SCAN", "program": "our DFT code", "run_in": "r²SCAN", "as_run": ["Our DFT code strained the relaxed crystal, in r²SCAN."], "in_general": "The cell is strained slightly along each independent direction, its atoms are relaxed, and the elastic constants are read from the stresses, in the ground state's own method and magnetic order. The moduli are Hill's means for a dense polycrystal at 0 K. They say how a perfect crystal gives at first, and nothing of when it yields or breaks. Our DFT code, VASP or ABINIT gives the forces and stresses, and our own scripts fit the constants to them. Outside our DFT code they also relax the atoms, and they correct VASP's stress for its cutoff."}, "notes": ["Our DFT code strained the relaxed crystal, in r²SCAN."], "values": {"bulk_modulus_in_GPa": 111, "shear_modulus_in_GPa": 59, "Young's_modulus_in_GPa": 150}, "structure": {"cell": {"a": 11.091, "b": 6.366, "c": 4.815}, "sites": [["Ca", "4c", 0.2236, 0.25, 0.4777], ["Mg", "4a", 0, 0, 0], ["Si", "4c", 0.4194, 0.25, 0.911], ["O", "4c", 0.0518, 0.25, 0.7476], ["O", "4c", 0.4232, 0.25, 0.2469], ["O", "8d", 0.1469, 0.5448, 0.2723]], "relaxed_in": "r²SCAN", "starting_structure": "a measured one from the Crystallography Open Database"}, "notes_on_the_results": {"notes": ["Elastic constants in GPa (atoms relaxed under strains of about 1%, x along a and y in the plane of a and b): C₁₁ = 156, C₁₂ = 80.4, C₁₃ = 61.3, C₂₂ = 189, C₂₃ = 73.5, C₃₃ = 232, C₄₄ = 63.9, C₅₅ = 63.5, C₆₆ = 52.1.", "A polycrystal, by Hill's mean: bulk modulus 111 GPa, shear modulus 59.1 GPa, Young's modulus 150 GPa, Poisson's ratio 0.27."]}, "run_times": {"this_calculation": ["Our DFT code, r²SCAN relaxation in a fixed cell for the elastic constants (28 atoms, 60 k-points, 5 steps): 4 s on one H100 GPU.", "Our DFT code, r²SCAN relaxation in a fixed cell for the elastic constants, 6 runs (28 atoms, 60 k-points): from 42 s (5 steps) to 68 s (4 steps) on 4 vCPUs, summing to 5.0 min.", "Together these used 20 vCPU-minutes and 4 s of an H100."]}}